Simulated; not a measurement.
{"material": "amorphous In₅₁Ge₂₆Si₂₃ oxide", "nominal_atomic_percent": {"Ge": 9.47, "In": 18.58, "O": 63.57, "Si": 8.38}, "how_its_cells_were_made": "The learned potential PET-MAD-S 1.6 cooled 6 melts of about 97 atoms (starting temperature 3400 to 4300 K) at 76 to 94 K/ps, with its pressure corrected to DFT's, to 45% of their starting temperature, and then to 300 K in a few ps. VASP, in r²SCAN+rVV10 without spin, then relaxed each glass's atoms and volume at 0 K. Springs kept the hot anions from pairing. So fast a quench leaves more disorder than a real glass has, and the composition may really crystallise or unmix.", "cell": "Number 1 of 6. One cell's values scatter about the glass's.", "atoms_in_the_cell": {"Ge": 9, "In": 18, "O": 61, "Si": 8}, "structure": {"method": "A learned potential's quench, last relaxed in r²SCAN+rVV10 by our DFT code.", "cubic_cell_side_angstrom": 10.733, "positions_angstrom": {"Ge": [[8.27, 7.75, 4.01], [3.96, 2.62, 7.83], [0.81, 10.57, 1.34], [1.44, 8.33, 10.02], [2.68, 0.45, 9.18], [10.49, 1.81, 10.16], [7.96, 4.17, 10.33], [4.96, 0.39, 0.69], [0.77, 10.53, 6.42]], "In": [[8.96, 8.2, 6.88], [4.01, 9.89, 3.11], [10.21, 4.05, 1.51], [4.48, 7.91, 10.3], [10.36, 1.43, 3.68], [4.93, 5.82, 7.07], [7.34, 6.43, 1.66], [2.86, 4.16, 5.09], [0.62, 8.55, 3.53], [8.37, 10.16, 1.26], [3.04, 2.5, 1.97], [9.87, 4.99, 4.92], [5.95, 9.23, 5.8], [2.99, 8.59, 6.39], [0.55, 3.19, 7.35], [8.79, 1.06, 6.83], [6.28, 0.49, 8.65], [1.95, 4.95, 10.22]], "O": [[4.67, 5.77, 9.32], [0.92, 4.22, 5.66], [3.46, 4.24, 7.14], [8.11, 4.63, 8.7], [7.37, 2.24, 7.81], [8.92, 2.81, 0.08], [2.86, 9.36, 9.68], [8.16, 8.28, 2.32], [6.55, 4.66, 6.62], [2.22, 4.23, 3.0], [6.46, 0.83, 10.68], [4.61, 1.07, 2.29], [9.67, 8.47, 4.78], [0.84, 5.06, 8.47], [4.82, 9.41, 1.16], [0.41, 8.93, 0.54], [0.45, 7.72, 8.68], [4.31, 10.7, 5.13], [6.19, 1.79, 4.37], [10.13, 1.87, 8.44], [0.92, 6.49, 3.71], [1.15, 0.52, 10.12], [8.63, 0.91, 4.78], [7.77, 7.5, 8.33], [2.09, 10.32, 7.54], [3.53, 2.37, 4.24], [9.94, 3.44, 3.4], [3.65, 4.09, 0.41], [10.33, 10.21, 2.73], [5.84, 6.66, 2.96], [8.62, 6.04, 3.61], [1.27, 1.43, 2.21], [10.19, 6.45, 6.64], [2.17, 6.79, 6.89], [3.27, 6.56, 2.48], [5.81, 9.16, 9.22], [4.13, 8.2, 4.34], [9.97, 0.7, 0.69], [7.23, 10.32, 7.05], [0.76, 3.2, 0.02], [8.3, 9.34, 10.16], [6.33, 4.37, 0.29], [9.06, 3.62, 6.43], [9.99, 10.03, 7.13], [4.8, 7.93, 7.01], [0.94, 5.62, 1.24], [7.81, 1.01, 2.38], [8.77, 5.35, 0.66], [3.49, 1.12, 0.02], [5.08, 3.17, 9.09], [4.92, 2.23, 6.44], [1.5, 9.46, 5.22], [4.23, 5.7, 4.89], [6.64, 9.95, 3.95], [2.55, 6.99, 10.38], [2.27, 2.22, 8.34], [7.31, 7.68, 5.48], [2.1, 9.6, 2.33], [4.25, 0.76, 8.31], [6.53, 7.3, 10.7], [0.4, 1.39, 5.77]], "Si": [[4.94, 4.38, 10.14], [0.76, 6.48, 7.61], [4.72, 1.57, 5.0], [7.2, 8.32, 9.58], [4.42, 6.73, 3.65], [1.85, 5.76, 2.59], [7.68, 3.81, 7.34], [7.28, 0.71, 3.85]]}}, "density": {"method": "The volume that VASP's r²SCAN+rVV10 gave after the learned potential's quench.", "known_error": "It was 4% from the measured density (root mean square) in 45 oxide glasses and dense films.", "g_per_cm3": 5.27}, "thermal_conductivity": {"method": "Calculated by the harmonic theory of Allen and Feldman, in r²SCAN+rVV10 without spin, by our plane-wave PAW DFT code. That relaxed the cell's atoms again at its volume, to 0.003 eV/Å, and found its force constants by perturbation theory, at 500 eV and Γ. They were interpolated to 4×4×4 wavevectors, with the long-ranged forces of the Born charges. A mode's diffusivity sums its couplings to the others by the heat flux, and we gave that sum's delta function a Gaussian's standard deviation of 1.2 meV, which is four spacings of the lower half of the modes. The modes have Bose–Einstein statistics, and the structure is frozen at every temperature. Anharmonicity, the long free paths of sound waves, any electrons' heat and a film's interfaces are left out.", "known_error": "It usually reads low, and it failed its check on films. For about 55 bulk oxide glasses at room temperature, it gave a median 0.8 of the measured value, and 0.65 to 1.1 for eight in ten. About a quarter of those were measured as diffusivities, which we multiplied by our own heat capacities. For 19 oxide and nitride films the median was 0.8 too, but that range was 0.5 to 1.6, and it predicted the changes between one laboratory's films no better than assuming none. In–Zn and In–Ga–Zn oxides read 0.45 to 0.75, and no oxide of Hf or Zr could be checked. Other temperatures are nearly unchecked, and the cold values can be much lower still, as Si₃N₄'s was at 100 K.", "at_300_k_w_per_m_k": 0.61, "along_x_y_and_z_at_300_k_w_per_m_k": [0.608, 0.601, 0.622], "by_temperature_w_per_m_k": {"100 K": 0.371, "150 K": 0.469, "200 K": 0.534, "250 K": 0.578, "300 K": 0.61, "400 K": 0.651, "500 K": 0.674, "600 K": 0.689}}, "dielectric_response": {"method": "Perturbation theory in r²SCAN+rVV10 by our DFT code, on a shifted 2×2×2 mesh, with the ions' part from the harmonic modes at Γ. One soft mode can dominate that part in a cell.", "known_error": "These weren't themselves checked against measurements. In 356 oxide cells both constants were a median 2% above those of a method in VASP, whose static constant erred by about 25% against measured oxides. That one was 1.6 to 1.8 times too high for five of nine films with much La or Zr, and only 0.4 to 0.6 of the four highest measured constants, those of Nb₂O₅, SrTa₂O₆, LaLuO₃ and a bismuth borate.", "electronic_dielectric_constant": 3.49, "static_dielectric_constant": 14.4, "mean_born_charges_e": {"Ge": 3.44, "In": 3.29, "O": -1.9, "Si": 3.24}}, "run_times": ["r²SCAN+rVV10 relaxation, perturbation theory with a field and Allen–Feldman sums in our DFT code (96 atoms): 525 s on 16 vCPUs (AMD EPYC)."]}